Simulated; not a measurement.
{"film": "amorphous In–Ga–Zn oxide (In:Ga:Zn = 2:1:3)", "defect": "one added H", "method": "Plane-wave PAW DFT in VASP 6.6.1, with the potentials In_d, Ga_d_GW, Zn, O and H, at 450 eV, in a periodic amorphous cell of about 72 metal atoms, made self-consistent at the one k-point (¼, ¼, ¼). Each run begins with a rough one in PBEsol, which in a charged cell gives a BRMIX warning, as it starts from neutral atoms. Every run is a single point at a structure that r²SCAN relaxed in our DFT code, in a cell that a learned potential had quenched. A defect's structure is a minimum from a search about one site. It needn't be the lowest there, nor its charge the stable one. The cell has one defect for about 100 O, and a uniform background cancels any charge. Its O are matched to the perfect film's by the least movement, which also names any vacant site, and a distance from the defect is from the nearest of that site and its H. r²SCAN and LAK are meta-GGAs, and HSE06 is a screened hybrid. A quadrupole coupling, as NMR sees it, is C_Q = eQV_zz/h, where V_zz is the largest principal value in size of the electric field gradient at the nucleus, with the atoms at rest and no spin. η is that tensor's asymmetry, from 0 to 1, and near 1 the sign of C_Q means little. Q is 2.85783 for ²H, −25.58 for ¹⁷O, 772 for ¹¹⁵In, 107 for ⁷¹Ga and 122 for ⁶⁷Zn, in mb (Pyykkö, Mol. Phys. 116, 1328, 2018), the last good to 8%. The cores are frozen, so their polarisation is left out. The atoms described are any H, any hydroxyl's O, the nearest metal to any H on metal and, where electrons are trapped, the nearby metal or pair of metals whose spheres gain most s electrons in r²SCAN. Beside an H, those must also match the metals that hold the electrons in our DFT code. If that leaves no O or no metal, the most changed one is added, which is that within 4 Å whose 1s level the defect moves most, up or down. In, Ga and Zn count as bonded to O within 2.65, 2.35 and 2.5 Å, and to H within 2.45, 2.2 and 2.25, and H to O within 1.3.", "film's_making": "The film is modelled by 7 cubic, periodic and stoichiometric cells of 162 atoms, with no surface and no hydrogen of their own. A learned potential cooled each from a melt, at 10 K/ps from 1,900 to 700 K, at no pressure. 3 more of this film's cells were dropped for beginning to crystallise. r²SCAN relaxed the cells to zero pressure, though a cube keeps a shear stress of about 1 GPa, and aged them: it put a vacancy (neutral, and +2) or a proton at each O, or a hydride beside each metal atom, relaxed, undid that and relaxed again, and kept any form that was over 0.04 eV lower with no O–O or metal–metal bond. A wider search can still find lower ones. A sputtered or ALD film isn't made so, and its structure may differ.", "known_errors": "Against PySCF's r²SCAN with all electrons in 11 small molecules, the gradients at In, Ga and Zn were on average 10 to 12% too small with the usual potentials, and 2 to 4% with semicore ones, which free the next s and p shells. With either they were about 4% too small at O, and 3% too large at H. In four cells of amorphous InGaZnO₄, semicore potentials raised In's by 10%, Ga's by 9% and Zn's by 4%. No value here is corrected for that. In five defects' cells with the usual potentials, a cutoff of 600 eV or four k-points moved an element's in r²SCAN by under 1% on average. No larger cell was tried, and no second code has repeated a film.", "lab_check": "Against seven measured couplings of Zn, Ga and O in crystalline oxides and hydroxides, r²SCAN's median miss was 20%, which misses our bar of 15%, LAK's 20% and HSE06's 18%. r²SCAN's were 20 to 26% too small at three Ga, 43% at the one Zn, and up to 17% too large at three O. With semicore potentials, which we tried afterwards, its median miss was 18%. We found none at In or H, or in a film.", "series": "Quadrupole couplings: added H atoms in amorphous In–Ga–Zn oxide (In:Ga:Zn = 2:1:3)", "cell": {"name": "cell 2, site 161", "atoms_with_no_defect": "In24 Ga12 Zn36 O90", "side_Å": 12.63, "film's_density_g/cm³": 6.06}, "charge": "+1", "hydrogen_is": "a hydroxyl", "atoms_within_4_Å_of_the_defect_or_described_below,_by_their_numbers_in_this_cell,_xyz_in_Å": "H 162: 0.00 0.00 0.00; O 131: -0.47 0.66 -0.60; O 148: 0.84 -1.07 0.94; O 72: -0.81 0.90 2.10; Zn 39: -2.31 0.60 0.69; In 16: 0.15 0.46 -2.61; In 12: 2.52 -0.85 -0.26; In 0: -0.21 2.60 0.58; Zn 46: 0.27 -0.76 2.83; O 86: 1.65 -0.93 -2.29; In 18: 0.11 -2.98 0.54; Zn 53: -2.16 -1.61 -1.40; O 107: -1.91 -2.30 0.60; O 101: 1.75 2.77 0.36; O 161: -0.44 -2.94 -1.55; O 150: -3.35 -0.12 -0.86; O 127: -2.32 2.68 0.36; O 160: -1.56 -0.72 -3.18; O 117: 2.07 -3.01 -0.59; O 106: 1.42 2.17 -2.75; O 77: 3.69 0.77 -0.61; Ga 25: 1.42 -2.83 -2.36", "about_this_form": ["The film doesn't go back once this defect is undone, so its changes include a lasting rearrangement."], "nuclei": [{"nucleus": "²H of atom 162", "is": "a hydroxyl's H", "neighbours_(and_how_many_O_each_metal_has)": "nearest O at 1.009 and 1.65 Å; its O has In at 2.12 Å (5 O), Zn at 2.24 Å (5 O), In at 2.28 Å (6 O)", "C_Q_MHz": {"r²SCAN": 0.175, "LAK": 0.172, "HSE06": 0.175}, "η": {"r²SCAN": 0.06, "LAK": 0.07, "HSE06": 0.06}}, {"nucleus": "¹⁷O of atom 131", "is": "a hydroxyl's O", "neighbours_(and_how_many_O_each_metal_has)": "In at 2.12 Å (5 O), Zn at 2.24 Å (5 O), In at 2.28 Å (6 O); H at 1.009 Å", "from_the_defect_Å": 1.01, "in_the_perfect_film": "In at 2.07 Å (5 O), In at 2.16 Å (5 O), In at 2.21 Å (6 O), Zn at 2.37 Å (6 O)", "moved_from_there_Å": 0.21, "in_the_perfect_film_in_r²SCAN": {"C_Q_MHz": 2.79, "η": 0.29}, "C_Q_MHz": {"r²SCAN": -4.3, "LAK": -4.61, "HSE06": -4.31}, "η": {"r²SCAN": 0.85, "LAK": 0.73, "HSE06": 0.91}}, {"nucleus": "⁷¹Ga of atom 25", "is": "the most changed metal within 4 Å", "neighbours": "O at 1.86, 1.90, 1.92, 2.03 and 2.05 Å; nearest metal Zn at 2.70 Å", "from_the_defect_Å": 3.94, "in_the_perfect_film": "O at 1.82, 1.86, 1.91, 2.06 and 2.15 Å; nearest metal Zn at 2.66 Å", "moved_from_there_Å": 0.13, "in_the_perfect_film_in_r²SCAN": {"C_Q_MHz": -30.3, "η": 0.35}, "C_Q_MHz": {"r²SCAN": -26.1, "LAK": -26.4, "HSE06": -27.3}, "η": {"r²SCAN": 0.45, "LAK": 0.45, "HSE06": 0.45}}], "other_atoms_within_4_Å": {"columns": "the atom (and its neighbours), its distance from the defect in Å, C_Q in MHz in the perfect film in r²SCAN, the same here in r²SCAN, LAK and HSE06, and η here in r²SCAN", "rows": ["O 148 (In2Zn) 1.65 -4.41 -3.87 -3.71 -4.07 0.89", "O 72 (In2Zn2) 2.43 2.67 2.81 2.57 3.01 0.70", "Zn 39 (5 O, was 6 O) 2.48 19.0 25.1 25.7 25.4 0.14", "In 16 (5 O) 2.65 179 136 133 144 0.40", "In 12 (5 O) 2.67 279 -291 -289 -311 0.65", "In 0 (6 O) 2.67 -308 -378 -377 -399 0.24", "Zn 46 (5 O) 2.94 14.3 13.9 14.2 14.0 0.71", "O 86 (In2GaZn) 2.97 2.49 2.34 2.20 2.50 0.47", "In 18 (5 O) 3.03 212 230 227 246 0.83", "Zn 53 (5 O) 3.04 -25.3 19.1 19.6 19.1 0.25", "O 107 (In3Zn, was In2Zn2) 3.05 3.04 1.98 1.79 2.12 0.20", "O 101 (In3, was In4) 3.30 -1.65 5.02 4.47 5.40 0.45", "O 161 (InGa2Zn) 3.35 2.44 2.30 2.27 2.26 0.63", "O 150 (InZn3) 3.46 -2.95 -2.62 -2.51 -2.68 0.83", "O 127 (InGaZn2) 3.56 3.34 -3.02 -2.96 -3.06 0.78", "O 160 (In3Zn) 3.61 -3.48 -3.22 -3.05 -3.42 0.40", "O 117 (In3Ga, was In2Ga) 3.70 4.69 -2.35 -2.23 -2.43 0.34", "O 106 (In2Ga) 3.78 4.70 4.50 4.17 4.79 0.41", "O 77 (In2Zn, was In3Zn) 3.82 4.55 -5.05 -4.73 -5.31 0.80"]}, "run_times": ["r²SCAN ground state, with core levels and field gradients, in VASP, 2 runs (162 to 163 atoms): 813 to 1,687 s each on 16 vCPUs (AMD EPYC, Intel Xeon).", "LAK ground state, with core levels and field gradients, in VASP (163 atoms): 643 s on 16 vCPUs (Intel Xeon).", "HSE06 ground state, with core levels and field gradients, in VASP (163 atoms): 2,864 s on 16 vCPUs (Intel Xeon)."]}